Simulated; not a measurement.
{"formula": "Co5Ni", "space_group": "Cm", "property": "Bader charges", "method": {"name": "r²SCAN, with Bader's analysis of the density", "program": "our DFT code", "known_error": "In our tests on over 100 crystals, our DFT code's and VASP's mean charges of an element differed by 0.01 e in the median, and by about 0.3 e at most, in perchlorates, where our DFT code's match a calculation with all the electrons."}, "notes": ["A Bader charge is not an oxidation state: in a salt it's usually smaller, and in an alloy it also counts how the atoms share the space.", "Our own script averages the atoms' charges, and gives any maximum of the density on a bond between two like atoms of a non-metal or metalloid to those atoms.", "Electrons between the atoms, as in an electride, count as an atom's unless the density has a maximum there.", "The remaining notes are on the crystal's structure and ground state.", "r²SCAN puts the magnetic metals Cr, Fe and Co too low in energy beside many of their compounds, so one that has been made can seem unstable, most of all where that element is among its competing phases.", "r²SCAN can give a metal moments that are too large, or that the real one lacks, and can choose the wrong order."], "values": {"mean_charges_e": {"Co": 0.03, "Ni": -0.17}, "mean_basin_volumes_Å3": {"Co": 10.6, "Ni": 10.8}}, "structure": {"cell": {"a": 9.095, "b": 2.463, "c": 5.887, "beta": 104.75}, "sites": [["Co", "2a", 0, 0, 0], ["Co", "2a", 0.0569, 0, 0.6142], ["Co", "2a", 0.332, 0, 0.6663], ["Co", "2a", 0.3876, 0, 0.2827], ["Co", "2a", 0.6657, 0, 0.3328], ["Ni", "2a", 0.7233, 0, 0.9468]], "relaxed_in": "r²SCAN", "starting_structure": "a calculated one from the Alexandria database"}, "ground_state": {"method": "r²SCAN", "program": "our DFT code", "energy_above_hull_meV_per_atom": 27, "magnetic_order": "ferromagnetic"}, "run_times": {"this_property": ["Our DFT code, r²SCAN single point with Bader charges (6 atoms, 1,536 k-points, spin-polarised): 97 s on 16 vCPUs (AMD EPYC)."]}}